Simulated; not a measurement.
{"formula": "Ta4In", "space_group": "C2/m", "property": "optical response and colour of a metal", "method": {"name": "r²SCAN", "program": "dft", "known_error": "In our tests on 21 metals, its reflectance near 633 nm missed the measured one by 4 percentage points in the median, but by 19 to 28 in copper, TiN and AuAl₂, and in an earlier test by 38 in VN."}, "notes": ["The spectrum is that of independent particles, without local fields or spin–orbit coupling. The free electrons' damping isn't calculated, but taken as 0.1 eV. The transitions between bands are smeared by 0.1 eV, and their lifetimes, which would smooth peaks and dips, are left out.", "A reflectance is a flat surface's at normal incidence, and the colour is that of its mirror reflection in daylight. They and ε are means over polarisations. The film is free-standing and has that mean ε, and the sunlight is AM1.5G. The sphere is far smaller than the wavelength, and a value for a range is a mean over photon energy.", "The lowest plasmon is taken as the first energy at which ε₁ rises through zero with an ε₂ under 2, or under 5 if that zero is sharp. The strongest peak of energy loss can lie far higher. Over 8 eV ε₁ often grazes zero, so the plasmon can be many eV wide, and another zero could have counted. Its energy hasn't been tested against measurement."], "values": {"unscreened_plasma_energy_of_free_electrons_eV": 3.09, "least_unscreened_plasma_energy_over_polarisations_eV": 2.86, "polarisation_of_plasmon_and_onset": "in the direction in which the crystal conducts best", "lowest_plasmon_eV": 19.9, "interband_onset_eV": null, "reflectance_percent": {"450 nm": 52, "550 nm": 54, "633 nm": 55, "650 nm": 56}, "permittivity_at_633_nm": {"ε1": 1.9, "ε2": 24}, "interband_ε2": {"0.5 eV": 80, "0.75 eV": 67, "1 eV": 47, "1.25 eV": 38, "1.5 eV": 30, "2 eV": 24, "3 eV": 17, "5 eV": 14}, "colour_CIELAB": {"L*": 79, "a*": -1, "b*": 3, "C*": 3}, "sunlight_absorbed_by_an_opaque_piece_percent": 41, "daylight_through_a_10_nm_film_percent": 19, "width_of_hyperbolic_range_eV": 0.0, "absorption_of_a_small_sphere_in_water_um2_per_um3": {"400 to 700 nm": 12, "700 to 1350 nm": 4.3}, "mean_interband_ε2_from_800_to_2500_nm": 51}, "structure": {"cell": {"a": 13.672, "b": 4.763, "c": 2.888, "beta": 96.9}, "sites": [["Ta", "4i", 0.2074, 0, 0.8056], ["Ta", "4i", 0.3965, 0, 0.5795], ["In", "2a", 0, 0, 0]], "relaxed_in": "r²SCAN", "starting_structure": "a calculated one from the Alexandria database"}, "ground_state": {"method": "r²SCAN", "program": "dft", "energy_above_hull_meV_per_atom": 53, "magnetic_order": "none"}, "notes_on_the_results": {"notes": ["The free electrons' plasma energy is 3.09 eV (3.4 nearly perpendicular to the ab plane, 3.0 at 3° from a and 2.9 along b). The plasmon is given for light polarised in the direction in which the crystal conducts best. That polarisation's ε₁ first rises through zero at 0.51 eV, but with an ε₂ of 88 that is too damped to count as a plasmon. The lowest zero that is sharp, or has little loss, is the plasmon at 19.90 eV.", "For light polarised in the direction in which the crystal conducts best, the ε₂ of the transitions between bands is already over 1 at 0.3 eV, the lowest energy that is looked at, so no onset is given. A clear window, in which it stays under 1 just above the plasmon, is looked for only where the plasmon lies under 5 eV.", "At 633 nm, by axis, ε is −0.47 + 27i at 39° from a, 2.7 + 19i along b and 3.5 + 27i at 32° from c. Depending on the polarisation, the reflectance runs from 51 to 59%, a contrast of 9 points by the unrounded values.", "The absorption of a small sphere of it in water has no strong, clear peak between 0.5 and 5 eV, but rises to 37 μm² per μm³ by 5 eV. The sphere's plasmon needs ε₁ near −3.5 and a small ε₂.", "From 0.3 eV, the lowest energy that is looked at, to 3.28 eV, ε₁ is negative for one polarisation and positive for another, and that is the widest of several such stretches. But to count as hyperbolic it has to be larger in size than ε₂ in both, and no such range is 0.05 eV wide. Within that stretch it comes nearest at 0.72 eV, where ε is −18 + 71i at 17° from c and 17 + 66i at 24° from a."]}, "run_times": {"this_property": ["r²SCAN single point with independent-particle optics (5 atoms, 702 k-points, 351-point k-mesh for the optics, 81 bands, k·p interpolation between the k-points): 86 s on 4 vCPUs (Intel Xeon)."]}}